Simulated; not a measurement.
{"formula": "C7H14O6P2", "space_group": "C2/c", "property": "effective masses", "method": {"name": "r²SCAN+rVV10 without spin–orbit coupling or phonons, as the bare bands' conductivity masses, averaged over each edge's carriers at 300 K", "program": "The DFT code and BoltzTraP2 26.3.1"}, "notes": ["A carrier's mass is the harmonic mean over directions.", "The distance to the next band is the least at one k-point, among the states within 0.1 eV of the edge.", "A density-of-states mass gives the effective density of states at 300 K, and can lie under the conductivity mass where a band isn't parabolic.", "Values are capped at 50 mₑ. A heavier mass is only rough, and the interpolation's noise can make it far too light.", "Coordinates of k are in the reciprocal axes of the conventional cell.", "The remaining notes are on the crystal's structure and ground state.", "In a crystal of molecules, the gap in r²SCAN+rVV10 was typically 35 to 45% narrower than by G₀W₀ in our tests."], "caution": "Some of these results are doubtful; see the notes after them.", "values": {"electron_mass_mₑ": 1.1, "electron_masses_by_direction_mₑ": {"at 14° from the normal to the ab plane": 0.75, "at 14° from a": 1.4, "along b": 1.7}, "electron_density_of_states_mass_mₑ": 1.2, "effective_density_of_conduction_states_at_300_K_per_cm3": 3.3e+19, "conduction_bottom_at": "Γ", "distance_to_the_next_conduction_band_eV": 0.46, "hole_mass_mₑ": 37, "hole_masses_by_direction_mₑ": {"along b": 27, "along a": 31, "normal to the ab plane": "over 50"}, "hole_density_of_states_mass_mₑ": 23, "effective_density_of_valence_states_at_300_K_per_cm3": 2.7e+21, "valence_top_at": "near k = (0.01, 0.26, −0.01)", "distance_to_the_next_valence_band_eV": 0.0}, "structure": {"cell": {"a": 15.922, "b": 5.515, "c": 11.987, "beta": 95.11}, "sites": [["C", "4e", 0, 0.1615, 0.25], ["C", "8f", 0.0271, 0.3165, 0.3528], ["C", "8f", 0.0731, -0.0017, 0.2233], ["C", "8f", 0.205, 0.4568, 0.6042], ["H", "8f", 0.0497, 0.1991, 0.4228], ["H", "8f", 0.0531, 0.123, 0.6539], ["H", "8f", 0.0762, 0.4463, 0.3367], ["H", "8f", 0.0964, 0.1073, 0.7965], ["H", "8f", 0.186, 0.3064, 0.5482], ["H", "8f", 0.2128, 0.3905, 0.6901], ["H", "8f", 0.2355, 0.0317, 0.9191], ["P", "8f", 0.1256, 0.3181, 0.0884], ["O", "8f", 0.0431, 0.4607, 0.1163], ["O", "8f", 0.1172, 0.1869, 0.9804], ["O", "8f", 0.1442, 0.1436, 0.194]], "relaxed_in": "r²SCAN+rVV10", "starting_structure": "a measured one from the Crystallography Open Database"}, "ground_state": {"method": "r²SCAN+rVV10", "program": "dft", "energy_above_hull_meV_per_atom": 144, "magnetic_order": "none"}, "notes_on_the_results": {"notes": ["The valence band comes within 0.02 eV of its top at Γ too.", "Holes, whose edge lies at a point near k = (0.01, 0.26, −0.01): 27.4 mₑ along b, 30.6 along a and 88 normal to the ab plane, with a harmonic mean of 37.2. Their band comes within 0.02 eV of that edge at Γ, where the gap counts as direct. Their density-of-states mass, with all bands and valleys, is 22.8 mₑ. At the edge's own wavevector, the next band lies 0.03 eV lower. Among the states within 0.1 eV of the edge, that vertical distance falls to zero."], "on_the_method": {"known_error": "We have no test on crystals of molecules or on bands as narrow as its holes', whose masses depend strongly on the functional, and whose real carriers often hop as small polarons."}}, "run_times": {"this_property": ["r²SCAN+rVV10 single point with band energies, 6 runs (58 atoms, 16 k-points): from 6 s (bands at 1 k-point) to 50 s (bands at 264 k-points) on 16 vCPUs, summing to 2.6 min.", "BoltzTraP2, band interpolation and Boltzmann transport (58 atoms, 10 bands, 448 irreducible k-points): 4 s on 4 vCPUs (Intel Xeon).", "Together these used 42 vCPU-minutes."]}}